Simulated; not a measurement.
{"formula": "AgCd2AlO4", "space_group": "I-42m", "property": "point defect", "of": {"defect": "Si on Al's site"}, "method": {"name": "HSE06 supercell at one k-point, with the atoms held where r²SCAN left them after a search in PBEsol, and corrected for its size", "program": "VASP 6.6.1, with our DFT code for the band gap and the permittivities, and pydefect 0.10.1 for the correction"}, "notes": ["Charges from +1 to −1 were calculated, in a supercell of 64 atoms whose images lie 10.2 Å apart. There, at one mean-value k-point, away from Γ, VASP relaxed nine defect structures with PBEsol, and then, with r²SCAN, the best at each charge that the defect held. A relaxation stops, often at its first step in the second functional, once it is predicted to gain under 4 meV more in the first or 8 meV in the second, and that gain is counted. One that runs out of steps may have up to 50 meV left. The size correction (after Kumagai and Oba) uses a static permittivity of 9.7 to 19.1 by axis.", "Only the nearest neighbours are listed, so longer bonds may be left out.", "A shallow level's depth isn't the hybrid's own, since the model takes its mass and permittivity from the study in r²SCAN.", "The remaining notes are on the crystal's structure and ground state.", "r²SCAN puts Cu's and Ag's filled d levels too high, so such a compound's gap is typically 0.8 to 1.5 eV too narrow, and can close."], "caution": "Some of these results are doubtful; see the notes after them.", "structure": {"cell": {"a": 5.116, "c": 8.756}, "sites": [["Ag", "2a", 0, 0, 0], ["Cd", "4d", 0, 0.5, 0.25], ["Al", "2b", 0, 0, 0.5], ["O", "8i", 0.2011, 0.2011, 0.3854]], "relaxed_in": "r²SCAN", "starting_structure": "a calculated one from the Alexandria database"}, "values": {"host_band_gap_eV": 1.36, "stable_charges": [1, 0], "transition_levels": [{"charges": "+1/0", "above_valence_band_eV": 1.34, "below_conduction_band_eV": 0.02, "kind": "shallow donor"}]}, "ground_state": {"method": "r²SCAN", "program": "our DFT code", "energy_above_hull_meV_per_atom": 93, "magnetic_order": "none"}, "notes_on_the_results": {"notes": ["VASP then ran HSE06 on two of the defect's structures and on the perfect cell, with the atoms held. Those are the states that were stable in r²SCAN or might become so, and the hybrid hasn't tested any other charge. The valence-band top is the perfect cell's highest level, moved by r²SCAN's step from its k-point to the true top, and the gap of 1.4 eV is HSE06's by our DFT code.", "As the Fermi level rises through the gap, the defect's charge goes from +1 to 0. (+1/0) is shallow: no deeper state of its electron was found, and a hydrogen-like model with a calculated band mass of 0.24 free-electron masses binds it by roughly 0.022 eV. No negative state was found to be stable in the gap.", "Counting from the valence-band top, the study from r²SCAN's energies, in the same gap, has (+1/0) shallow, about 0.022 eV from the conduction-band bottom by a hydrogen-like model.", "At a charge of +1, it has 4 O at 1.64 Å, where Al had 4 O at 1.77 Å.", "In HSE06 some of the charge is in a band at a charge of 0, so that state is left out.", "At a charge of −1 the extra electrons spread widely from each of the search's usual starting structures that settled in PBEsol, whose conduction band lies too low. So three distorted starting structures were relaxed again at a k-point where that band lies 0.90 eV higher. None gave a settled structure with those electrons localised in the gap. A DX centre isn't ruled out.", "These further numbers aren't settled. A state at a charge of 0 isn't counted, since some of the charge is in a band. If it is counted, then by HSE06's own states, at +1 and 0, (+1/0) lies 0.59 eV inside the conduction band. The energy of so spread an electron depends on the cell. At its one k-point, the perfect crystal's lowest empty level lies 0.80 eV above the conduction-band bottom, and the electron gains up to 0.14 eV by exchange with itself."], "on_the_method": {"known_error": "Twenty donors' levels were 0.13 eV from measured ones on average, but the eight deeper than 0.1 eV were 0.3 off and the worst 1.2."}}, "run_times": {"this_property": ["Our DFT code, r²SCAN single point (8 atoms, 75 k-points): 6 s on 4 vCPUs (AMD EPYC).", "Our DFT code, HSE06 single point with band energies (8 atoms, 147 k-points, bands at 2 k-points): 8.9 min on 16 vCPUs (AMD EPYC).", "Our DFT code, r²SCAN single point with band energies (8 atoms, 6×6×6 k-mesh, bands at 4 k-points): 7 s on 4 vCPUs (AMD EPYC).", "Our DFT code, r²SCAN DFPT Γ-point phonons, permittivity and Born charges with their ground state (8 atoms, 300 k-points, 9×9×9 k-mesh for the density and further k-points of its own for the field's response): 67 s on 16 vCPUs (AMD EPYC).", "Our DFT code, r²SCAN DFPT Γ-point phonons with their ground state (8 atoms, 12×12×12 k-mesh): 79 s on 16 vCPUs (AMD EPYC).", "pydefect, finite-size charge corrections, 9 runs: 2 to 3 s each on 4 vCPUs (AMD EPYC), summing to 21 s.", "Its runs, timed or not, include those on the perfect crystal, and the semilocal search for the defect's structures."]}}